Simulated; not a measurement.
{"defect": "interstitial H", "place": "4.0 Å into the amorphous HfO₂ from interface 1, monolayer WSe₂ under amorphous HfO₂", "stack": "amorphous HfO₂ on monolayer WSe₂", "series": ["interstitial H in a stack of amorphous HfO₂ on monolayer WSe₂, by its depth at interface 1, monolayer WSe₂ under amorphous HfO₂"], "model": "The clean cell has 210 atoms and is 13.2 × 11.4 Å in the plane. It repeats 6 Å of monolayer WSe₂ and 14 Å of amorphous HfO₂, with no vacuum. The periodic stack alternates unstrained monolayer WSe₂ with amorphous HfO₂, whose outermost O atoms are 12 Å apart, across van der Waals gaps. Two Se atoms have weak bonds, of 3.2 and 3.3 Å, to exposed Hf. The oxide's faces have 2.7 hydroxyl groups per nm². The oxide was melted and quenched alone, between flat walls, on the learned potential NEP89, and then annealed on the learned potential PET-MAD, while a restraint kept the film from polarising along the normal. This one was chosen from 8 that r²SCAN+rVV10 relaxed, by their energies, gaps, built-in fields and odd coordinations. r²SCAN+rVV10 aged it by keeping whichever of 126 local disturbances lowered it, and relaxed its atoms and its period. It is one model of many possible local structures.", "method": "Plane-wave PAW DFT in our DFT code, with waves that fade out about a cutoff of 510 eV and end at 561, the one k-point (¼, ¼, ¼) and 0.01 eV of Gaussian smearing. The meta-GGA r²SCAN and the screened hybrid HSE06 each relaxed all the atoms, at a fixed lattice. In this stack r²SCAN has rVV10 and HSE06 has D3(BJ), and the others have no dispersion. In the model that corrects for periodic images, the sheet has its bulk crystal's permittivities over one layer's spacing, and a further 0.6 Å of vacuum, with smoothed edges, parts it from the insulator on each side. That width was fitted to the far atoms' potentials in 58 charged states of such stacks with glasses, and in five with h-BN. The learned potential PET-MAD, which knows no charge, relaxed 74 starts near this site and proposed 22 forms. Rough neutral single points, and then the relaxed states' orbitals, suggested which charges could be stable with the Fermi level between about -1.6 and 3.2 eV on HSE06's scale below. No charge past ±4 was tried, nor past ±2 in a cell that differs from the clean one only by an O atom or an added H. r²SCAN relaxed the likeliest forms, and some that were built by rule, with the charge +1, 0 or −1. In each charge that it held, it also relaxed any new form among the lowest two that another learned potential found from those forms and 32 or more distortions. That search had two rounds, whose starts and forms are counted together, repeats included. The second had more and other distortions, and handed up to twice as many forms to r²SCAN. HSE06 relaxed the lowest of them and further starts, with the charge +1 or −1. Each charge's lowest state was then solved again, in every functional, with a free spin and a search for lower electronic states. A charge counts only if it stays at the defect. Its periodic images are removed by this study's own solution of Komsa and Pasquarello's model, with a Gaussian charge and a fitted dipole between layers of calculated permittivity, lined up at the far atoms. As a check, HSE06 relaxed each state again in a cell of twice the area, without that search. A layer's band edges are calculated apart, in the same functional on a k-mesh, and lined up by the potential at its inner atoms. They are the bulk material's, and lack a thin layer's confinement, though a monolayer's are those of the lone sheet. A crystal's have r²SCAN's shift from spin–orbit coupling, which nothing else has, and a glass's lie in the tails of its bands. No energy has vibrations or temperature.", "known_errors": "Against 10 measured levels of dangling bonds at Si and SiC under SiO₂, HSE06 was 0.58 eV off on average (28% of the gap). That failed our check, as it did no better between like cases than predicting no change. On Si its +1/0 levels were on average 0.31 eV too low (28%), and its 0/−1 levels 0.13 eV too high (12%). On SiC those of a C adatom over a second-layer C, which may not be the measured centre, were 2.01 eV too high (62%). Against 46 measured levels of main-group defects in bulk crystals, placed in the middle of such stacks' channels, HSE06 gave a value for 43, and was 0.13 eV off on average (7% of the gap). That missed our marks, but beat predicting no change between like cases. Against 24 measured levels of transition metals placed likewise, HSE06 was 0.18 eV off on average (13% of the gap). That passed our check. Against 9 measured levels in insulators, which are less surely assigned, HSE06 gave a value for 7, and was 0.54 eV off on average (8% of the insulator's calculated gap), mostly too low. That missed our marks, but beat predicting no change between like cases. Against 36 measured valence offsets at insulators, HSE06 was 0.73 eV off on average (36% of their size), mostly too low. That missed our marks, but beat predicting no change between like cases. HSE06's isotropic hyperfine couplings were a median of 22% from 9 measured ones. That missed our marks, but beat predicting no change between like cases. A 4×4 k-mesh moved r²SCAN's formation energies of seven defects by up to 0.03 eV (about 1%) in a stack on Si that is 12 Å wide, and a Si vacancy's by 0.18 eV (about 5%) in one of 11 Å. The search for forms had one round unless the method says two, and it can miss a lower one, above all in a glass. After one round, a harder search put some charge over 0.1 eV lower in r²SCAN in 18 of 70 random defects, by 0.55 eV on average (19% of those formation energies) and up to 1.3. After two, a third round did so in 8 of 50 others, by 0.47 eV on average (23% of those formation energies) and up to 1.0. A state with fewer than two unpaired electrons had our DFT code's light search for lower electronic states, and its standard one lowered none of 180 such states. In 139 defects, VASP's r²SCAN levels on the same structures differed by 0.02 eV on average (0.8% of the first layer's HSE06 gap).", "notes": ["The defect may have further levels in its own layer's wider gap, since a charge whose orbital lies in the bands of monolayer WSe₂ can't be kept on it here.", "In the cell of twice the area, the stack rearranged far from the defect in charge +1, so that gives no check."], "conventions": "Edges, levels and orbitals count from each functional's own valence edge of monolayer WSe₂, where that layer comes nearest to the defect. A formation energy has the Fermi level there, and exchanges atoms with H₂ molecules. Atoms keep their numbers in the clean stack. The near atoms' places count from the defect's centre, with z across the layers. Each is at its periodic image nearest that, so a bond may cross the cell's edge. An IAO charge is an atom's charge in our DFT code's intrinsic atomic orbitals. A distortion leaves out any shift of the whole sheet against the film.", "band_edges_eV": {"HSE06": {"monolayer WSe₂": {"valence": 0.0, "conduction": 1.75}, "amorphous HfO₂": {"valence": -2.35, "conduction": 3.21}}, "HISS": {"monolayer WSe₂": {"valence": 0.0, "conduction": 1.82}, "amorphous HfO₂": {"valence": -2.88, "conduction": 3.48}}, "TASK": {"monolayer WSe₂": {"valence": 0.0, "conduction": 1.49}, "amorphous HfO₂": {"valence": -1.86, "conduction": 3.45}}, "r²SCAN": {"monolayer WSe₂": {"valence": 0.0, "conduction": 1.41}, "amorphous HfO₂": {"valence": -1.8, "conduction": 2.61}}}, "lowest held charges as the Fermi level rises through the gap of monolayer WSe₂": {"HSE06": ["+1", "−1"], "HISS": ["+1", "−1"], "TASK": ["+1", "−1"], "r²SCAN": ["+1", "−1"]}, "charge_transition_levels": [{"charges": "+1/−1", "eV": {"HSE06": 1.15, "HISS": 1.24, "TASK": 0.92, "r²SCAN": 0.84}, "against monolayer WSe₂": {"in the gap": ["HSE06", "HISS", "TASK", "r²SCAN"]}, "in_HSE06": {"both_charges_can_be_the_lowest": true, "note": "The two charges differ in their bonds, so the distortion and any relaxation energy include that rebonding, which may have a barrier.", "from the edges of monolayer WSe₂, eV": {"over_valence": 1.15, "under_conduction": 0.6}, "from the edges of amorphous HfO₂, eV": {"over_valence": 3.5, "under_conduction": 2.05}}}], "charge_states": [{"charge": "+1", "formation_energy_eV": {"HSE06": -0.77, "HISS": -0.72, "r²SCAN": -0.34}, "in_HSE06": {"net_spin_moment_mu_B": 0, "atoms": [{"atom": "H211", "bonds_angstrom": {"O163": 0.991}, "iao_charge": 0.36}, {"atom": "Hf54", "bonds_angstrom": {"O114": 1.996, "O177": 2.054, "O191": 2.089, "O127": 2.113, "O164": 2.123, "O102": 2.236}, "iao_charge": 1.52, "iao_charge_in_the_clean_stack": 1.52}, {"atom": "O148", "bonds_angstrom": {"Hf75": 2.031, "Hf66": 2.068, "Hf92": 2.137}, "bond_angles_degrees": [100.8, 112.9, 144.4], "iao_charge": -0.77, "iao_charge_in_the_clean_stack": -0.78}, {"atom": "Hf65", "bonds_angstrom": {"O190": 1.916, "O144": 2.035, "O125": 2.068, "O187": 2.095, "O177": 2.154, "O183": 2.443}, "iao_charge": 1.55, "iao_charge_in_the_clean_stack": 1.55}, {"atom": "O178", "bonds_angstrom": {"Hf95": 2.137, "Hf62": 2.158, "Hf67": 2.177}, "bond_angles_degrees": [92.0, 99.8, 166.7], "iao_charge": -0.82, "iao_charge_in_the_clean_stack": -0.86}], "new_bonds_angstrom": {"O163–H211": 0.99}, "broken_bonds_angstrom": {"Hf54–O148": 2.97, "Hf65–O178": 3.0}, "largest_move_of_a_host_atom_angstrom": {"within 5 Å": 0.43, "beyond": 0.35}, "included_correction_for_periodic_images_eV": 0.05, "near_atoms_angstrom": {"H211": [0.0, 0.0, 0.0], "O163": [-0.8, -0.36, 0.47], "O136": [1.4, 0.39, -0.8], "O143": [-1.2, 1.27, -1.42], "Hf82": [0.1, -1.36, 2.04], "Hf57": [-2.01, -0.61, -1.55], "O152": [1.95, -0.64, 1.82], "O128": [-0.35, -1.55, -2.28], "Hf80": [-2.03, 1.93, 0.41], "O156": [-0.63, 2.16, 1.83], "Hf63": [0.62, 2.24, -1.84], "Hf94": [1.58, -0.79, -2.46], "Hf58": [2.95, 0.78, 0.51], "O113": [-0.02, -3.21, 0.86], "O126": [-2.22, -2.46, -0.64], "O145": [1.96, 1.91, 1.98], "O134": [-3.44, 0.37, -0.31], "O127": [3.32, -2.54, 4.64], "O102": [1.68, -1.4, 6.18], "Hf75": [6.21, -0.14, 3.71], "O191": [3.73, 0.33, 6.38], "Hf62": [-4.0, -4.62, 4.64], "Hf54": [3.86, -1.75, 6.52], "O148": [6.13, -1.96, 4.61], "Hf66": [5.91, -3.99, 4.29], "O183": [-5.62, -3.79, 5.68], "O177": [5.19, -3.31, 6.49], "O114": [2.91, -2.5, 8.1], "Hf92": [-6.18, -1.96, 6.56], "O178": [-4.44, 5.33, 6.16], "O164": [5.57, -0.88, 7.43], "Hf95": [-2.65, 5.46, 7.32], "Hf67": [-5.16, 3.63, 7.32], "O144": [5.83, -5.66, 5.49], "O187": [-6.03, -3.32, 8.26], "O125": [4.43, -5.56, 8.15], "Hf65": [6.25, -4.97, 7.36], "O190": [-6.23, 4.96, 8.32]}}, "higher_forms_without_the_electronic_search": {"r²SCAN": [{"eV_higher": 0.27, "net_spin_moment_mu_B": 0, "new_bonds_angstrom": {"O136–H211": 1.04}}, {"eV_higher": 0.63, "net_spin_moment_mu_B": 0, "new_bonds_angstrom": {"O143–H211": 1.0}}, {"eV_higher": 1.1, "net_spin_moment_mu_B": 0, "new_bonds_angstrom": {"Se2–Hf57": 2.84, "Hf57–O122": 2.35, "Hf57–O195": 2.12, "Hf64–O194": 2.5, "Hf91–O163": 2.62, "O163–H211": 0.97}, "broken_bonds_angstrom": {"Hf57–O134": 3.81, "Hf57–O143": 4.01, "Hf57–O163": 3.95, "Hf62–O178": 3.1, "Hf65–O183": 2.86, "Hf80–O194": 3.26}}]}}, {"charge": "−1", "formation_energy_eV": {"HSE06": 1.54, "HISS": 1.76, "r²SCAN": 1.33}, "in_HSE06": {"net_spin_moment_mu_B": 0, "atoms": [{"atom": "H211", "bonds_angstrom": {"Hf73": 2.011, "Hf94": 2.022}, "bond_angles_degrees": [96.7], "iao_charge": -0.28}, {"atom": "Hf54", "bonds_angstrom": {"O114": 2.003, "O177": 2.058, "O191": 2.089, "O127": 2.096, "O164": 2.135, "O102": 2.242}, "iao_charge": 1.52, "iao_charge_in_the_clean_stack": 1.52}, {"atom": "O148", "bonds_angstrom": {"Hf75": 2.04, "Hf66": 2.078, "Hf92": 2.123}, "bond_angles_degrees": [101.2, 113.0, 142.7], "iao_charge": -0.77, "iao_charge_in_the_clean_stack": -0.78}, {"atom": "Hf65", "bonds_angstrom": {"O190": 1.918, "O144": 2.022, "O125": 2.075, "O187": 2.1, "O177": 2.142, "O183": 2.464}, "iao_charge": 1.54, "iao_charge_in_the_clean_stack": 1.55}, {"atom": "O178", "bonds_angstrom": {"Hf95": 2.126, "Hf67": 2.174, "Hf62": 2.182}, "bond_angles_degrees": [92.2, 99.7, 166.2], "iao_charge": -0.82, "iao_charge_in_the_clean_stack": -0.86}], "new_bonds_angstrom": {"Hf73–H211": 2.01, "Hf94–H211": 2.02}, "broken_bonds_angstrom": {"Hf54–O148": 2.91, "Hf65–O178": 3.0}, "largest_move_of_a_host_atom_angstrom": {"within 5 Å": 0.41, "beyond": 0.3}, "localised_orbitals": [{"eV": -1.79, "spin": "both", "filling": 1.0, "share_on_the_near_atoms": 0.61, "largest_shares": {"H211": 0.25, "O185": 0.13, "O136": 0.06}}], "included_correction_for_periodic_images_eV": 0.05, "near_atoms_angstrom": {"O163": [-1.13, -0.34, 0.59], "O136": [1.43, 0.71, -0.73], "Hf82": [0.08, -1.25, 1.84], "O143": [-1.2, 1.28, -1.46], "H211": [1.82, -1.45, -0.27], "Hf57": [-1.98, -0.62, -1.42], "O128": [-0.31, -1.56, -2.14], "Hf80": [-1.92, 1.85, 0.45], "Hf94": [1.59, -0.77, -2.16], "O152": [1.97, -0.53, 1.98], "O156": [-0.54, 2.15, 1.87], "Hf63": [0.64, 2.26, -1.86], "Hf58": [2.98, 0.7, 0.55], "O113": [0.01, -3.21, 0.78], "O145": [2.07, 2.0, 1.94], "O126": [-2.26, -2.55, -0.69], "O134": [-3.5, 0.42, -0.3], "Hf73": [3.34, -2.71, -0.66], "O127": [3.32, -2.54, 4.63], "O102": [1.7, -1.38, 6.16], "Hf75": [6.23, -0.14, 3.72], "O191": [3.75, 0.35, 6.39], "Hf62": [-3.97, -4.61, 4.61], "Hf54": [3.88, -1.74, 6.49], "O148": [6.12, -1.95, 4.64], "Hf66": [5.94, -3.99, 4.28], "O183": [-5.59, -3.77, 5.66], "O114": [2.92, -2.49, 8.07], "O177": [5.21, -3.31, 6.52], "Hf92": [-6.15, -1.96, 6.56], "O178": [-4.42, 5.34, 6.15], "O164": [5.59, -0.87, 7.43], "Hf95": [-2.63, 5.46, 7.29], "Hf67": [-5.14, 3.64, 7.3], "O144": [5.86, -5.65, 5.5], "O187": [-5.98, -3.33, 8.25], "O125": [4.45, -5.56, 8.15], "Hf65": [6.28, -4.97, 7.36], "O190": [-6.19, 4.98, 8.33]}}, "change of HSE06's formation energy in a cell of twice the area, eV": -0.02, "higher_forms_without_the_electronic_search": {"HSE06": [{"eV_higher": 0.12, "net_spin_moment_mu_B": 0, "new_bonds_angstrom": {"Hf64–O185": 2.25, "Hf73–H211": 2.03, "Hf94–H211": 2.06}, "broken_bonds_angstrom": {"Hf54–O148": 3.06, "Hf58–O101": 3.21, "Hf64–O109": 3.24, "Hf65–O178": 3.12, "Hf70–O145": 3.1, "Hf94–O185": 3.28}}], "r²SCAN": [{"eV_higher": 0.1, "net_spin_moment_mu_B": 0, "new_bonds_angstrom": {"Hf64–O185": 2.26, "Hf73–H211": 2.03, "Hf94–H211": 2.07}, "broken_bonds_angstrom": {"Hf54–O148": 3.06, "Hf58–O101": 3.21, "Hf64–O109": 3.26, "Hf65–O178": 3.09, "Hf70–O145": 3.17, "Hf94–O185": 3.28}}, {"eV_higher": 0.36, "net_spin_moment_mu_B": 0, "new_bonds_angstrom": {"Hf58–H211": 1.99, "Hf63–H211": 2.04, "Hf73–O136": 2.44, "Hf82–O136": 2.25, "Hf94–H211": 2.11, "Hf98–O152": 2.48}, "broken_bonds_angstrom": {"Hf54–O148": 3.14, "Hf58–O101": 3.05, "Hf63–O136": 4.11, "Hf65–O178": 3.04, "Hf70–O145": 3.21}}, {"eV_higher": 0.47, "net_spin_moment_mu_B": 0, "new_bonds_angstrom": {"Hf52–H211": 2.03, "Hf63–H211": 1.94, "Hf64–O194": 2.26, "Hf80–H211": 2.12}, "broken_bonds_angstrom": {"Hf80–O194": 3.4, "Hf89–O175": 2.92}}]}}], "charges_tried_and_not_held": {"r²SCAN": {"0": "an electron lay in the stack's own empty states, wholly or in part"}}, "agreement_of_the_functionals": {"formation_energies_of_one_sign": "2 of 2"}, "run_times": ["r²SCAN relaxation in our DFT code, 22 runs (210 to 211 atoms): 117 to 2,543 s each on 16 vCPUs (AMD EPYC, AMD EPYC 9755, Intel Xeon, Intel Xeon 6975P-C).", "search of the defect's forms with the learned potential PET-MAD, 2 runs (211 atoms): 232 to 266 s each on 16 vCPUs (Intel Xeon).", "r²SCAN single point with a search for lower states in our DFT code, 3 runs (210 to 211 atoms): 329 to 2,714 s each on 32 vCPUs (AMD EPYC, Intel Xeon).", "r²SCAN rough single points on the proposed forms in our DFT code, 4 runs (211 atoms): 102 to 715 s each on 16 vCPUs (Intel Xeon).", "relaxations with a learned potential, and not DFT, 4 runs (211 atoms): 7 to 17 s each on one shared H100.", "r²SCAN relaxation in our DFT code, 2 runs (211 atoms): 20 to 22 s each on one H100.", "HSE06 relaxation in our DFT code, 2 runs (210 to 420 atoms): 37 to 58 s each on one H200.", "HSE06 single point with a search for lower states in our DFT code (210 atoms): 66 s on one H200.", "HSE06 relaxation in our DFT code, 5 runs (211 to 421 atoms): 27 to 123 s each on one H100.", "HSE06 single point with a search for lower states in our DFT code, 2 runs (211 atoms): 67 to 70 s each on one H100.", "HISS single point with a search for lower states in our DFT code, 2 runs (211 atoms): 106 to 113 s each on one H100.", "HISS single point with a search for lower states in our DFT code (210 atoms): 122 s on one H200.", "TASK single point with a search for lower states in our DFT code, 2 runs (211 atoms): 31 to 32 s each on one H100.", "TASK single point with a search for lower states in our DFT code (210 atoms): 364 s on 32 vCPUs (AMD EPYC)."]}